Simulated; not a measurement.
{"material": "Pd₅B₂ on Ge(111)", "family": "metallic compounds on silicon and germanium", "design": {"semiconductor": "Ge", "face": "(111)", "contact": "Pd5B2"}, "name": "Pd₅B₂ on Ge(111)", "semiconductor": "Ge", "semiconductor_face": "(111)", "contact": "Pd5B2", "contact_structure": "relaxed from COD 1525620", "contact_space_group": "C2/c", "spin": "none, so any magnetic order is left out", "terminating_element": null, "segregated_element": null, "method": "Periodic cells of alternating semiconductor and contact, each with two interfaces and its own orientation of the contact, which takes the strain. The learned potential PET-MAD chose each cell's endings and arrangement. Our DFT code then relaxed all but the semiconductor's middle in r²SCAN (PAW, 480 eV). A barrier joins r²SCAN's Fermi level to the bulk's HSE06 band edges through the electrostatic potential in that middle, with spin–orbit coupling in the valence edge. It and the interface energy are means of the cell's two interfaces. The interface energy is against the bulk semiconductor and the strained contact, whose strain energy is the learned potential's, at the chemical potentials given, which are in the middle of any range that is left free, and against the pure element for any added atoms. That with no reservoir has each cell at the potentials that favour it least, of those that the two crystals allow. A relaxation has settled once its forces are under 0.12 eV/Å and the next step promises under 0.03 eV, or once they are under 0.35 eV/Å and two steps have gained under 0.03 eV.", "check_against_measurements": {"summary": "This method failed its comparison with measurements on such contacts. Against published barriers of 12 compound contacts on Si and Ge, half of them sputtered nitrides and most with one reading, it was 0.30 eV off (root mean square). The difference between two contacts was 0.36 eV off, which is worse than the 0.26 eV of predicting none, and had the right sign in only 7 of 18 pairs that differ by 0.2 eV or more. Three of the nitrides, including the worst miss, had an amorphous layer at the interface, which the calculation lacks, but it fails without them too. SiGe and interface energies are unchecked. So these values are this method's, and aren't known to be a real contact's.", "properties": {}}, "known_limit": "In the comparison with measurements, six of the seven contacts on Ge whose electron barriers were calculated under 0.35 eV measure 0.49 to 0.60 eV. So a low calculated electron barrier on Ge, or a high one for holes, is probably not a real contact's.", "notes": ["every interface is clean and at 0 K; the search lets the outer 3 to 4 Å of each crystal mix, which for a reactive metal can take up most or all of the contact, as that may be only 11 Å thick", "the search is short and can miss the lowest arrangement, and the barriers have no image lowering or band bending", "the k-mesh is shifted to leave out the zone's centre, so states at a band's very edge aren't sampled; a negative barrier means that the Fermi level lies in the band, and its size is rough", "VASP supplied the band edges' small steps from the k-mesh to the true extrema, and the spin–orbit shift"], "caution": "Some of these results are doubtful; see the notes after them.", "electron_barrier_eV": 0.61, "hole_barrier_eV": 0.04, "hse06_band_gap_eV": 0.65, "interface_energy_J_per_m2": 0.2, "interface_energy_with_no_reservoir_J_per_m2": 0.42, "values_are": "means over the cells", "cells_without_a_result": 0, "barrier_standard_error_eV": 0.07, "barrier_standard_error_is": "from the 0.14 eV by which such a contact's cells usually scatter", "chemical_potentials_against_the_elements_eV": {"Ge": 0.0, "Pd": -0.19, "B": -0.47}, "cells": [{"contact_face": "(111)", "contact_strains_percent": [3.1, -6.0], "area_angstrom2": 97.6, "formula": "B24Ge98Pd76", "electron_barrier_eV": 0.58, "hole_barrier_eV": 0.07, "interface_energy_J_per_m2": 0.11, "depth_of_the_deepest_atom_whose_bonding_differs_from_the_bulks_angstrom": 4.1, "k_mesh": [4, 2, 1], "largest_force_eV_per_angstrom": 0.063, "relaxation_settled": true, "thickest_mixed_layer_angstrom": 1.8, "contact_atoms": 100, "contact_atoms_over_3.6_angstrom_from_the_semiconductors": 49, "structure_from_the_learned_potential": {"lattice_angstrom": [[0.0, 6.951, 0.0], [-14.047, -3.476, 0.0], [-5.366, 1.227, 35.672]], "species": ["Pd", "B", "B", "Pd", "Pd", "B", "B", "Pd", "B", "Pd", "B", "B", "Pd", "Pd", "B", "Pd", "Pd", "Pd", "Pd", "Pd", "Pd", "Pd", "Pd", "Pd", "Ge", "Pd", "Pd", "Pd", "Ge", "Ge", "Ge", "Ge", "Ge", "Ge", "Pd", "Pd", "Pd", "Ge", "Ge", "Ge", "Ge", "Ge", "Ge", "Ge", "Ge", "Ge", "Ge", "Ge", "Ge", "Ge", "Ge", "Ge", "Ge", "Ge", "Ge", "Ge", "Ge", "Ge", "Ge", "Ge", "Ge", "Ge", "Ge", "Ge", "Ge", "Ge", "Ge", "Ge", "Ge", "Ge", "Ge", "Ge", "Ge", "Ge", "Ge", "Ge", "Ge", "Ge", "Ge", "Ge", "Ge", "Ge", "Ge", "Ge", "Ge", "Ge", "Ge", "Ge", "Ge", "Ge", "Ge", "Ge", "Ge", "Ge", "Ge", "Ge", "Ge", "Ge", "Ge", "Ge", "Ge", "Ge", "Ge", "Ge", "Ge", "Ge", "Ge", "Ge", "Ge", "Ge", "Ge", "Ge", "Ge", "Ge", "Ge", "Ge", "Ge", "Ge", "Ge", "Ge", "Ge", "Pd", "Pd", "Pd", "Ge", "Ge", "Ge", "Ge", "Ge", "Ge", "Pd", "Pd", "Ge", "Pd", "Pd", "Pd", "Pd", "Pd", "Pd", "Pd", "Pd", "Pd", "Pd", "Pd", "B", "B", "Pd", "Pd", "B", "Pd", "B", "B", "B", "Pd", "Pd", "B", "B", "Pd", "Pd", "Pd", "Pd", "Pd", "Pd", "Pd", "Pd", "Pd", "Pd", "Pd", "Pd", "Pd", "Pd", "Pd", "B", "B", "Pd", "Pd", "B", "B", "B", "B", "Pd", "Pd", "B", "B", "Pd", "Pd", "Pd", "Pd", "Pd", "Pd", "Pd", "Pd", "Pd", "Pd", "Pd", "Pd", "Pd", "Pd"], "cartesian_positions_angstrom": [[-4.317, 1.507, -14.705], [-11.418, 2.8, -14.651], [-4.366, 4.559, -14.44], [-11.425, -0.019, -14.582], [-9.887, 4.412, -14.379], [-1.121, 5.043, -14.414], [-8.14, 3.372, -14.358], [-2.896, 6.154, -14.26], [-9.312, 0.042, -14.296], [-7.557, -1.041, -14.238], [-13.113, -1.243, -14.257], [-2.352, 1.822, -14.122], [-0.545, 0.752, -14.199], [-6.085, 3.383, -14.02], [-6.04, 0.496, -13.983], [-13.18, 1.974, -13.692], [-0.7, 3.268, -13.196], [-7.959, 1.466, -13.2], [-12.087, -2.386, -12.761], [-10.602, 2.114, -12.762], [-3.64, 3.435, -12.648], [-5.316, 5.611, -12.579], [-9.763, -0.606, -12.252], [-7.973, 4.141, -12.123], [-12.116, 0.226, -12.059], [-2.21, 1.21, -12.037], [-5.45, 1.254, -12.033], [-1.803, 5.443, -11.921], [0.023, 0.063, -11.627], [-7.45, -0.302, -11.275], [-5.78, 3.526, -11.226], [-10.182, 3.96, -11.171], [-3.779, -0.306, -11.001], [-1.806, 3.31, -10.794], [-13.518, -1.252, -10.605], [-8.943, 1.713, -10.497], [-13.532, 1.462, -10.385], [-14.007, -3.425, -8.784], [-7.948, 0.003, -8.735], [-6.02, 3.471, -8.714], [-12.146, 0.007, -8.679], [-10.033, 3.514, -8.707], [-4.011, -0.05, -8.569], [-2.055, 3.44, -8.392], [-10.048, 1.145, -7.942], [-8.024, 4.641, -7.838], [-12.051, -2.311, -7.81], [-6.005, 1.172, -7.805], [-0.034, 4.674, -7.753], [-1.991, 1.082, -7.777], [-4.082, 4.606, -7.747], [-8.027, 4.634, -5.325], [-4.013, 4.634, -5.325], [-6.02, 1.158, -5.325], [0.0, 4.634, -5.325], [-2.007, 1.158, -5.325], [-10.033, 1.158, -5.325], [-12.04, -2.317, -5.325], [-6.02, -1.158, -4.506], [-2.007, 5.793, -4.506], [-4.013, 2.317, -4.506], [-12.04, 2.317, -4.506], [0.0, 2.317, -4.506], [-8.027, 2.317, -4.506], [-10.033, -1.158, -4.506], [-6.02, -1.158, -2.048], [-2.007, 5.793, -2.048], [-4.013, 2.317, -2.048], [-12.04, 2.317, -2.048], [0.0, 2.317, -2.048], [-8.027, 2.317, -2.048], [-10.033, -1.158, -2.048], [-4.013, 0.0, -1.229], [0.0, 6.951, -1.229], [-2.007, 3.476, -1.229], [-10.033, 3.476, -1.229], [-12.04, 0.0, -1.229], [-6.02, 3.476, -1.229], [-8.027, 0.0, -1.229], [-4.013, 0.0, 1.229], [0.0, 6.951, 1.229], [-2.007, 3.476, 1.229], [-10.033, 3.476, 1.229], [-12.04, 0.0, 1.229], [-6.02, 3.476, 1.229], [-8.027, 0.0, 1.229], [-2.007, 1.158, 2.048], [-12.04, -2.317, 2.048], [0.0, 4.634, 2.048], [-8.027, 4.634, 2.048], [-10.033, 1.158, 2.048], [-4.013, 4.634, 2.048], [-6.02, 1.158, 2.048], [-2.007, 1.158, 4.506], [-12.04, -2.317, 4.506], [0.0, 4.634, 4.506], [-8.027, 4.634, 4.506], [-10.033, 1.158, 4.506], [-4.013, 4.634, 4.506], [-6.02, 1.158, 4.506], [0.0, 2.317, 5.325], [-10.033, -1.158, 5.325], [-12.04, 2.317, 5.325], [-6.02, -1.158, 5.325], [-8.027, 2.317, 5.325], [-2.007, 5.793, 5.325], [-4.013, 2.317, 5.325], [-8.068, 2.325, 7.764], [-5.962, -1.202, 7.762], [-4.021, 2.294, 7.784], [-10.048, -1.257, 7.778], [-12.019, 2.282, 7.779], [-1.993, 5.76, 7.849], [-14.034, -1.145, 7.949], [-8.031, -0.022, 8.444], [-6.041, 3.439, 8.537], [-3.999, 0.014, 8.682], [-14.024, 3.429, 8.69], [-11.946, -0.01, 8.684], [-2.097, 3.46, 8.749], [-10.057, 3.403, 8.77], [-6.153, -0.496, 10.31], [-1.043, 1.818, 10.477], [-10.846, 1.139, 10.58], [-8.488, 0.318, 10.879], [-6.251, 3.939, 10.95], [-13.757, 3.019, 11.136], [-3.955, 0.237, 11.258], [-2.554, 3.837, 11.29], [-9.97, 3.415, 11.405], [-8.313, -1.876, 11.949], [-7.739, 2.354, 12.056], [-11.984, -0.294, 12.078], [-4.717, 2.325, 12.185], [-1.879, 6.429, 12.2], [-0.238, 4.156, 12.266], [-4.559, 4.998, 12.377], [-11.863, 2.52, 12.758], [-13.505, -2.088, 12.772], [-6.486, 0.082, 12.96], [-2.089, 2.151, 13.199], [-9.355, 0.3, 13.29], [-10.87, -1.923, 13.647], [-3.897, 0.191, 14.024], [-4.011, 3.101, 14.066], [-7.624, 1.668, 14.147], [-9.358, 2.842, 14.232], [-2.477, 4.631, 14.24], [-10.93, 1.408, 14.31], [-6.983, 4.416, 14.236], [-0.697, 3.559, 14.311], [-8.838, -1.606, 14.291], [-1.829, 0.188, 14.382], [-0.07, 6.079, 14.421], [-12.598, 0.123, 14.552], [-12.622, -2.685, 14.662], [-5.621, -0.873, 14.688], [-5.697, 2.056, 14.841], [-0.407, 1.657, 15.423], [-7.488, -0.102, 15.487], [-11.682, 2.756, 15.74], [-4.707, 4.524, 15.706], [-10.126, 0.401, 15.929], [-3.048, 2.239, 15.822], [-2.355, -0.429, 16.36], [-9.368, -2.204, 16.272], [-0.711, 4.184, 16.402], [-7.823, 2.451, 16.458], [-12.037, -1.711, 16.706], [-5.051, 0.034, 16.758], [-13.809, 3.165, 17.458], [-6.825, 4.918, 17.487], [-13.87, -0.82, 17.515], [-6.867, 0.988, 17.562], [-12.381, 0.748, 17.8], [-5.317, 2.539, 17.73], [-3.577, 1.418, 17.72], [-10.619, -0.297, 17.887], [-11.791, 3.44, 17.997], [-4.757, 5.131, 17.88], [-2.998, 4.084, 17.92], [-10.066, 2.281, 18.026], [-1.486, 5.651, 18.184], [-8.533, 3.842, 18.126], [-1.536, 1.642, 18.209], [-8.547, -0.097, 18.265], [-3.329, -0.393, 18.989], [-10.307, -2.168, 18.948], [-0.622, 4.088, 19.285], [-7.563, 2.422, 19.292], [-13.006, -1.721, 19.327], [-5.983, 0.141, 19.384], [-5.292, 4.488, 19.838], [-12.304, 2.58, 19.889], [-3.632, 2.115, 19.955], [-10.643, 0.285, 20.049], [-0.912, 6.622, 20.233], [-7.966, 4.897, 20.381]]}, "structure_relaxed_in_r2scan": {"lattice_angstrom": [[0.0, 6.951, 0.0], [-14.047, -3.476, 0.0], [-5.399, 1.213, 35.655]], "species": ["Pd", "B", "B", "Pd", "Pd", "B", "B", "Pd", "B", "Pd", "B", "B", "Pd", "Pd", "B", "Pd", "Pd", "Pd", "Pd", "Pd", "Pd", "Pd", "Pd", "Pd", "Ge", "Pd", "Pd", "Pd", "Ge", "Ge", "Ge", "Ge", "Ge", "Ge", "Pd", "Pd", "Pd", "Ge", "Ge", "Ge", "Ge", "Ge", "Ge", "Ge", "Ge", "Ge", "Ge", "Ge", "Ge", "Ge", "Ge", "Ge", "Ge", "Ge", "Ge", "Ge", "Ge", "Ge", "Ge", "Ge", "Ge", "Ge", "Ge", "Ge", "Ge", "Ge", "Ge", "Ge", "Ge", "Ge", "Ge", "Ge", "Ge", "Ge", "Ge", "Ge", "Ge", "Ge", "Ge", "Ge", "Ge", "Ge", "Ge", "Ge", "Ge", "Ge", "Ge", "Ge", "Ge", "Ge", "Ge", "Ge", "Ge", "Ge", "Ge", "Ge", "Ge", "Ge", "Ge", "Ge", "Ge", "Ge", "Ge", "Ge", "Ge", "Ge", "Ge", "Ge", "Ge", "Ge", "Ge", "Ge", "Ge", "Ge", "Ge", "Ge", "Ge", "Ge", "Ge", "Ge", "Ge", "Pd", "Pd", "Pd", "Ge", "Ge", "Ge", "Ge", "Ge", "Ge", "Pd", "Pd", "Ge", "Pd", "Pd", "Pd", "Pd", "Pd", "Pd", "Pd", "Pd", "Pd", "Pd", "Pd", "B", "B", "Pd", "Pd", "B", "Pd", "B", "B", "B", "Pd", "Pd", "B", "B", "Pd", "Pd", "Pd", "Pd", "Pd", "Pd", "Pd", "Pd", "Pd", "Pd", "Pd", "Pd", "Pd", "Pd", "Pd", "B", "B", "Pd", "Pd", "B", "B", "B", "B", "Pd", "Pd", "B", "B", "Pd", "Pd", "Pd", "Pd", "Pd", "Pd", "Pd", "Pd", "Pd", "Pd", "Pd", "Pd", "Pd", "Pd"], "cartesian_positions_angstrom": [[-4.308, 1.522, -14.728], [-11.412, 2.803, -14.634], [-4.369, 4.556, -14.42], [-11.42, -0.025, -14.594], [-9.893, 4.416, -14.378], [-1.13, 5.084, -14.349], [-8.143, 3.367, -14.352], [-2.918, 6.17, -14.248], [-9.331, 0.05, -14.275], [-7.584, -1.032, -14.223], [-13.096, -1.254, -14.257], [-2.359, 1.866, -14.103], [-0.561, 0.762, -14.172], [-6.094, 3.369, -14.002], [-6.028, 0.484, -13.982], [-13.178, 1.986, -13.67], [-0.666, 3.281, -13.174], [-7.956, 1.461, -13.168], [-12.098, -2.383, -12.734], [-10.583, 2.096, -12.763], [-3.619, 3.453, -12.656], [-5.36, 5.604, -12.585], [-9.782, -0.625, -12.223], [-7.985, 4.112, -12.095], [-12.129, 0.241, -12.049], [-2.26, 1.218, -12.036], [-5.401, 1.258, -12.05], [-1.791, 5.451, -11.906], [-0.009, 0.096, -11.586], [-7.444, -0.293, -11.268], [-5.742, 3.503, -11.203], [-10.217, 3.913, -11.148], [-3.799, -0.344, -10.987], [-1.792, 3.315, -10.783], [-13.495, -1.23, -10.583], [-8.994, 1.672, -10.466], [-13.491, 1.491, -10.354], [-14.016, -3.43, -8.765], [-7.953, -0.002, -8.731], [-6.024, 3.46, -8.705], [-12.157, -0.004, -8.659], [-10.034, 3.501, -8.677], [-4.02, -0.07, -8.567], [-2.067, 3.416, -8.39], [-10.066, 1.118, -7.93], [-8.02, 4.633, -7.844], [-12.052, -2.326, -7.811], [-6.008, 1.157, -7.807], [-0.048, 4.641, -7.744], [-2.004, 1.056, -7.776], [-4.084, 4.592, -7.745], [-8.027, 4.634, -5.325], [-4.013, 4.634, -5.325], [-6.02, 1.158, -5.325], [0.0, 4.634, -5.325], [-2.007, 1.158, -5.325], [-10.033, 1.158, -5.325], [-12.04, -2.317, -5.325], [-6.02, -1.158, -4.506], [-2.007, 5.793, -4.506], [-4.013, 2.317, -4.506], [-12.04, 2.317, -4.506], [0.0, 2.317, -4.506], [-8.027, 2.317, -4.506], [-10.033, -1.158, -4.506], [-6.02, -1.158, -2.048], [-2.007, 5.793, -2.048], [-4.013, 2.317, -2.048], [-12.04, 2.317, -2.048], [0.0, 2.317, -2.048], [-8.027, 2.317, -2.048], [-10.033, -1.158, -2.048], [-4.013, 0.0, -1.229], [0.0, 6.951, -1.229], [-2.007, 3.476, -1.229], [-10.033, 3.476, -1.229], [-12.04, 0.0, -1.229], [-6.02, 3.476, -1.229], [-8.027, 0.0, -1.229], [-4.013, 0.0, 1.229], [0.0, 6.951, 1.229], [-2.007, 3.476, 1.229], [-10.033, 3.476, 1.229], [-12.04, 0.0, 1.229], [-6.02, 3.476, 1.229], [-8.027, 0.0, 1.229], [-2.007, 1.158, 2.048], [-12.04, -2.317, 2.048], [0.0, 4.634, 2.048], [-8.027, 4.634, 2.048], [-10.033, 1.158, 2.048], [-4.013, 4.634, 2.048], [-6.02, 1.158, 2.048], [-2.007, 1.158, 4.506], [-12.04, -2.317, 4.506], [0.0, 4.634, 4.506], [-8.027, 4.634, 4.506], [-10.033, 1.158, 4.506], [-4.013, 4.634, 4.506], [-6.02, 1.158, 4.506], [0.0, 2.317, 5.325], [-10.033, -1.158, 5.325], [-12.04, 2.317, 5.325], [-6.02, -1.158, 5.325], [-8.027, 2.317, 5.325], [-2.007, 5.793, 5.325], [-4.013, 2.317, 5.325], [-8.056, 2.345, 7.766], [-5.948, -1.198, 7.758], [-4.022, 2.295, 7.784], [-10.028, -1.249, 7.766], [-11.998, 2.276, 7.789], [-1.981, 5.76, 7.847], [-14.016, -1.13, 7.945], [-8.024, -0.005, 8.419], [-6.029, 3.44, 8.551], [-3.969, 0.017, 8.686], [-14.003, 3.423, 8.667], [-11.922, -0.026, 8.677], [-2.094, 3.456, 8.738], [-10.037, 3.423, 8.741], [-6.186, -0.514, 10.303], [-0.974, 1.839, 10.441], [-10.831, 1.116, 10.577], [-8.501, 0.282, 10.867], [-6.219, 3.954, 10.957], [-13.736, 3.033, 11.129], [-3.993, 0.231, 11.238], [-2.552, 3.799, 11.262], [-9.971, 3.399, 11.347], [-8.325, -1.902, 11.962], [-7.708, 2.335, 12.023], [-11.994, -0.313, 12.054], [-4.725, 2.324, 12.189], [-1.88, 6.48, 12.193], [-0.233, 4.173, 12.231], [-4.506, 4.986, 12.394], [-11.85, 2.506, 12.73], [-13.526, -2.088, 12.774], [-6.464, 0.085, 12.953], [-2.085, 2.166, 13.198], [-9.382, 0.282, 13.277], [-10.884, -1.938, 13.641], [-3.894, 0.213, 14.031], [-4.008, 3.126, 14.059], [-7.628, 1.604, 14.086], [-9.333, 2.832, 14.208], [-2.447, 4.638, 14.247], [-10.937, 1.42, 14.315], [-6.958, 4.44, 14.236], [-0.671, 3.565, 14.3], [-8.846, -1.645, 14.25], [-1.823, 0.191, 14.37], [-0.055, 6.08, 14.407], [-12.597, 0.128, 14.555], [-12.633, -2.678, 14.663], [-5.612, -0.871, 14.671], [-5.726, 2.071, 14.826], [-0.416, 1.651, 15.425], [-7.505, -0.101, 15.459], [-11.671, 2.78, 15.741], [-4.683, 4.534, 15.704], [-10.12, 0.425, 15.954], [-3.072, 2.237, 15.828], [-2.358, -0.434, 16.348], [-9.382, -2.209, 16.247], [-0.723, 4.179, 16.404], [-7.843, 2.451, 16.461], [-12.037, -1.692, 16.714], [-5.073, 0.039, 16.757], [-13.815, 3.179, 17.452], [-6.845, 4.924, 17.474], [-13.876, -0.83, 17.523], [-6.882, 0.967, 17.559], [-12.399, 0.759, 17.784], [-5.347, 2.54, 17.718], [-3.59, 1.436, 17.737], [-10.633, -0.257, 17.904], [-11.79, 3.42, 17.975], [-4.766, 5.1, 17.864], [-3.004, 4.062, 17.928], [-10.067, 2.273, 18.042], [-1.499, 5.651, 18.155], [-8.534, 3.846, 18.112], [-1.55, 1.632, 18.214], [-8.556, -0.096, 18.272], [-3.353, -0.414, 18.961], [-10.311, -2.163, 18.923], [-0.632, 4.093, 19.27], [-7.57, 2.414, 19.294], [-13.016, -1.707, 19.334], [-5.999, 0.126, 19.398], [-5.321, 4.452, 19.809], [-12.328, 2.58, 19.874], [-3.677, 2.079, 19.947], [-10.694, 0.268, 20.058], [-0.938, 6.619, 20.229], [-7.975, 4.907, 20.382]]}}, {"contact_face": "(111)", "contact_strains_percent": [3.1, -6.0], "area_angstrom2": 97.6, "formula": "B24Ge98Pd73", "electron_barrier_eV": 0.57, "hole_barrier_eV": 0.08, "interface_energy_J_per_m2": 0.13, "depth_of_the_deepest_atom_whose_bonding_differs_from_the_bulks_angstrom": 4.1, "k_mesh": [4, 2, 1], "largest_force_eV_per_angstrom": 0.065, "relaxation_settled": true, "thickest_mixed_layer_angstrom": 1.4, "contact_atoms": 97, "contact_atoms_over_3.6_angstrom_from_the_semiconductors": 51, "structure_from_the_learned_potential": {"lattice_angstrom": [[0.0, 6.951, 0.0], [-14.047, -3.476, 0.0], [-1.028, 2.109, 35.393]], "species": ["Pd", "B", "B", "Pd", "Pd", "B", "B", "Pd", "B", "Pd", "B", "Pd", "B", "Pd", "B", "Pd", "Pd", "Pd", "Pd", "Pd", "Pd", "Pd", "Pd", "Pd", "Pd", "Pd", "Pd", "Ge", "Ge", "Ge", "Ge", "Ge", "Ge", "Ge", "Pd", "Pd", "Ge", "Ge", "Ge", "Ge", "Ge", "Ge", "Ge", "Ge", "Ge", "Ge", "Ge", "Ge", "Ge", "Ge", "Ge", "Ge", "Ge", "Ge", "Ge", "Ge", "Ge", "Ge", "Ge", "Ge", "Ge", "Ge", "Ge", "Ge", "Ge", "Ge", "Ge", "Ge", "Ge", "Ge", "Ge", "Ge", "Ge", "Ge", "Ge", "Ge", "Ge", "Ge", "Ge", "Ge", "Ge", "Ge", "Ge", "Ge", "Ge", "Ge", "Ge", "Ge", "Ge", "Ge", "Ge", "Ge", "Ge", "Ge", "Ge", "Ge", "Ge", "Ge", "Ge", "Ge", "Ge", "Ge", "Ge", "Ge", "Ge", "Ge", "Ge", "Ge", "Ge", "Ge", "Ge", "Ge", "Ge", "Ge", "Ge", "Ge", "Ge", "Ge", "Ge", "Ge", "Pd", "Ge", "Ge", "Ge", "Ge", "Ge", "Ge", "Ge", "Pd", "Pd", "Pd", "Pd", "Pd", "Pd", "Pd", "Pd", "Pd", "Pd", "Pd", "Pd", "B", "Pd", "Pd", "B", "Pd", "B", "B", "Pd", "Pd", "B", "B", "Pd", "B", "B", "Pd", "Pd", "Pd", "Pd", "Pd", "Pd", "Pd", "Pd", "Pd", "Pd", "Pd", "Pd", "Pd", "Pd", "Pd", "B", "B", "Pd", "Pd", "B", "B", "B", "B", "Pd", "Pd", "B", "B", "Pd", "Pd", "Pd", "Pd", "Pd", "Pd", "Pd", "Pd", "Pd", "Pd", "Pd", "Pd", "Pd", "Pd"], "cartesian_positions_angstrom": [[-1.514, 1.989, -14.629], [-8.444, 4.24, -14.542], [-1.464, 5.914, -14.469], [-8.37, -0.029, -14.378], [-2.892, 4.301, -14.362], [-4.741, 5.313, -14.218], [-11.696, 3.518, -14.217], [-9.904, 2.536, -14.197], [-10.513, -0.038, -14.194], [-12.276, 1.04, -14.159], [-6.775, 1.327, -14.216], [-5.174, 2.688, -14.122], [-3.411, 1.61, -13.866], [-13.78, 3.569, -13.951], [-13.828, -0.484, -13.911], [-6.712, 4.811, -13.434], [-11.897, -1.494, -13.142], [-5.294, 0.152, -13.111], [-2.218, 0.059, -12.639], [-9.3, -2.171, -12.596], [-0.581, 4.781, -12.604], [-7.681, 2.241, -12.472], [-10.109, 0.54, -12.136], [-11.949, 2.724, -12.022], [-4.14, 4.82, -12.048], [-0.335, 2.208, -11.946], [-3.815, 2.124, -11.778], [-7.782, -0.367, -11.801], [-5.917, 3.392, -11.21], [-12.443, 0.286, -11.217], [-0.107, 6.854, -11.184], [-9.716, 2.92, -11.079], [-2.125, 3.687, -11.043], [-3.908, -0.109, -10.818], [-6.22, 0.894, -10.431], [-11.254, -1.918, -10.422], [-8.038, -0.017, -8.808], [-6.052, 3.482, -8.68], [-12.061, 0.016, -8.694], [-0.05, 6.916, -8.679], [-9.992, 3.48, -8.646], [-2.018, 3.51, -8.592], [-4.044, -0.0, -8.408], [-12.083, -2.335, -7.869], [-10.03, 1.146, -7.842], [-8.02, 4.67, -7.816], [-6.116, 1.179, -7.761], [-1.992, 1.183, -7.785], [-0.008, 4.629, -7.779], [-4.048, 4.594, -7.76], [-8.027, 4.634, -5.325], [-4.013, 4.634, -5.325], [-6.02, 1.158, -5.325], [0.0, 4.634, -5.325], [-2.007, 1.158, -5.325], [-10.033, 1.158, -5.325], [-12.04, -2.317, -5.325], [-6.02, -1.158, -4.506], [-2.007, 5.793, -4.506], [-4.013, 2.317, -4.506], [-12.04, 2.317, -4.506], [0.0, 2.317, -4.506], [-8.027, 2.317, -4.506], [-10.033, -1.158, -4.506], [-6.02, -1.158, -2.048], [-2.007, 5.793, -2.048], [-4.013, 2.317, -2.048], [-12.04, 2.317, -2.048], [0.0, 2.317, -2.048], [-8.027, 2.317, -2.048], [-10.033, -1.158, -2.048], [-4.013, 0.0, -1.229], [0.0, 6.951, -1.229], [-2.007, 3.476, -1.229], [-10.033, 3.476, -1.229], [-12.04, 0.0, -1.229], [-6.02, 3.476, -1.229], [-8.027, 0.0, -1.229], [-4.013, 0.0, 1.229], [0.0, 6.951, 1.229], [-2.007, 3.476, 1.229], [-10.033, 3.476, 1.229], [-12.04, 0.0, 1.229], [-6.02, 3.476, 1.229], [-8.027, 0.0, 1.229], [-2.007, 1.158, 2.048], [-12.04, -2.317, 2.048], [0.0, 4.634, 2.048], [-8.027, 4.634, 2.048], [-10.033, 1.158, 2.048], [-4.013, 4.634, 2.048], [-6.02, 1.158, 2.048], [-2.007, 1.158, 4.506], [-12.04, -2.317, 4.506], [0.0, 4.634, 4.506], [-8.027, 4.634, 4.506], [-10.033, 1.158, 4.506], [-4.013, 4.634, 4.506], [-6.02, 1.158, 4.506], [0.0, 2.317, 5.325], [-10.033, -1.158, 5.325], [-12.04, 2.317, 5.325], [-6.02, -1.158, 5.325], [-8.027, 2.317, 5.325], [-2.007, 5.793, 5.325], [-4.013, 2.317, 5.325], [-4.013, 2.321, 7.76], [-8.045, 2.277, 7.768], [-6.046, -1.227, 7.794], [-1.932, 5.844, 7.785], [-10.036, -1.166, 7.832], [-14.054, -1.145, 7.814], [-12.065, 2.403, 7.837], [-4.009, -0.031, 8.452], [-6.04, 3.378, 8.619], [-12.06, 0.064, 8.575], [-2.038, 3.528, 8.618], [-8.024, -0.026, 8.641], [-9.999, 3.45, 8.685], [-0.031, 0.087, 8.867], [-0.733, 2.348, 10.595], [-4.087, -0.157, 10.851], [-5.907, 2.835, 11.045], [-12.491, 0.347, 10.994], [-2.476, 4.034, 11.106], [-8.076, -0.079, 11.126], [-9.691, 3.101, 11.157], [-0.237, 0.165, 11.593], [-3.64, 2.006, 11.874], [-7.542, 4.654, 11.922], [-4.651, 4.681, 12.022], [-10.295, 0.491, 12.017], [-11.976, 2.733, 12.069], [-0.441, 4.725, 12.258], [-7.752, 2.073, 12.403], [-12.719, -1.514, 12.563], [-5.918, 0.096, 12.455], [-2.594, -0.362, 12.888], [-10.108, -2.19, 13.006], [-1.231, 1.883, 13.498], [-8.235, 3.837, 13.838], [-8.32, -0.21, 13.867], [-2.739, 4.043, 13.938], [-1.149, 5.428, 14.146], [-9.85, 2.266, 14.138], [-11.549, 3.396, 14.092], [-4.533, 5.007, 14.153], [-5.148, 2.529, 14.076], [-12.268, 0.773, 14.14], [-10.416, -0.14, 14.166], [-3.27, 1.506, 14.078], [-13.636, 3.317, 14.38], [-6.562, 0.844, 14.464], [-13.602, -0.948, 14.566], [-6.526, 4.895, 14.575], [-4.666, 0.03, 15.015], [-11.756, -1.702, 15.241], [-7.503, 2.383, 15.454], [-0.529, 4.085, 15.59], [-9.138, -2.298, 15.629], [-2.098, -0.506, 15.677], [-2.804, 2.137, 16.052], [-9.845, 0.335, 16.187], [-4.356, 4.487, 16.23], [-11.556, 2.667, 16.217], [-7.07, -0.068, 16.551], [-0.15, 1.591, 16.551], [-5.363, 1.996, 17.212], [-12.44, 0.207, 17.285], [-5.362, -1.113, 17.441], [-12.367, -2.764, 17.375], [-6.93, 4.359, 17.494], [-13.867, 2.617, 17.628], [-1.612, 0.156, 17.642], [-8.625, -1.394, 17.487], [-7.439, 1.798, 17.62], [-0.413, 3.364, 17.86], [-2.133, 4.556, 17.831], [-9.229, 2.79, 17.682], [-3.664, 2.994, 17.928], [-10.718, 1.21, 17.983], [-3.692, 0.021, 18.02], [-10.647, -1.733, 18.029], [-1.928, 2.039, 18.761], [-8.862, 0.338, 18.795], [-4.654, 4.436, 19.033], [-11.536, 2.758, 19.127], [-6.242, -0.206, 19.243], [-13.23, -1.856, 19.16], [-13.938, 0.79, 19.7], [-6.941, 2.429, 19.576], [-1.526, 6.545, 19.801], [-8.563, 4.784, 19.789], [-4.325, 1.981, 20.191], [-11.278, 0.191, 20.06]]}, "structure_relaxed_in_r2scan": {"lattice_angstrom": [[0.0, 6.951, 0.0], [-14.047, -3.476, 0.0], [-0.991, 2.114, 35.373]], "species": ["Pd", "B", "B", "Pd", "Pd", "B", "B", "Pd", "B", "Pd", "B", "Pd", "B", "Pd", "B", "Pd", "Pd", "Pd", "Pd", "Pd", "Pd", "Pd", "Pd", "Pd", "Pd", "Pd", "Pd", "Ge", "Ge", "Ge", "Ge", "Ge", "Ge", "Ge", "Pd", "Pd", "Ge", "Ge", "Ge", "Ge", "Ge", "Ge", "Ge", "Ge", "Ge", "Ge", "Ge", "Ge", "Ge", "Ge", "Ge", "Ge", "Ge", "Ge", "Ge", "Ge", "Ge", "Ge", "Ge", "Ge", "Ge", "Ge", "Ge", "Ge", "Ge", "Ge", "Ge", "Ge", "Ge", "Ge", "Ge", "Ge", "Ge", "Ge", "Ge", "Ge", "Ge", "Ge", "Ge", "Ge", "Ge", "Ge", "Ge", "Ge", "Ge", "Ge", "Ge", "Ge", "Ge", "Ge", "Ge", "Ge", "Ge", "Ge", "Ge", "Ge", "Ge", "Ge", "Ge", "Ge", "Ge", "Ge", "Ge", "Ge", "Ge", "Ge", "Ge", "Ge", "Ge", "Ge", "Ge", "Ge", "Ge", "Ge", "Ge", "Ge", "Ge", "Ge", "Ge", "Ge", "Pd", "Ge", "Ge", "Ge", "Ge", "Ge", "Ge", "Ge", "Pd", "Pd", "Pd", "Pd", "Pd", "Pd", "Pd", "Pd", "Pd", "Pd", "Pd", "Pd", "B", "Pd", "Pd", "B", "Pd", "B", "B", "Pd", "Pd", "B", "B", "Pd", "B", "B", "Pd", "Pd", "Pd", "Pd", "Pd", "Pd", "Pd", "Pd", "Pd", "Pd", "Pd", "Pd", "Pd", "Pd", "Pd", "B", "B", "Pd", "Pd", "B", "B", "B", "B", "Pd", "Pd", "B", "B", "Pd", "Pd", "Pd", "Pd", "Pd", "Pd", "Pd", "Pd", "Pd", "Pd", "Pd", "Pd", "Pd", "Pd"], "cartesian_positions_angstrom": [[-1.548, 1.998, -14.634], [-8.469, 4.25, -14.542], [-1.462, 5.94, -14.461], [-8.38, -0.024, -14.396], [-2.876, 4.329, -14.356], [-4.744, 5.292, -14.17], [-11.705, 3.527, -14.209], [-9.903, 2.538, -14.191], [-10.495, -0.027, -14.174], [-12.261, 1.035, -14.135], [-6.791, 1.345, -14.202], [-5.141, 2.668, -14.108], [-3.408, 1.574, -13.785], [-13.784, 3.594, -13.923], [-13.834, -0.487, -13.895], [-6.727, 4.774, -13.428], [-11.906, -1.484, -13.109], [-5.354, 0.138, -13.086], [-2.257, 0.06, -12.632], [-9.322, -2.176, -12.579], [-0.564, 4.792, -12.615], [-7.674, 2.22, -12.446], [-10.088, 0.541, -12.105], [-11.934, 2.758, -11.998], [-4.175, 4.789, -12.05], [-0.392, 2.203, -11.944], [-3.832, 2.103, -11.714], [-7.764, -0.403, -11.828], [-5.946, 3.382, -11.151], [-12.478, 0.296, -11.238], [-0.139, 6.858, -11.174], [-9.684, 2.924, -11.063], [-2.138, 3.724, -11.047], [-3.948, -0.151, -10.795], [-6.27, 0.845, -10.402], [-11.201, -1.873, -10.398], [-8.041, -0.026, -8.777], [-6.043, 3.509, -8.637], [-12.067, 0.033, -8.708], [-0.056, 6.915, -8.671], [-9.993, 3.492, -8.629], [-2.017, 3.526, -8.602], [-4.033, 0.008, -8.392], [-12.094, -2.328, -7.875], [-10.035, 1.14, -7.853], [-8.019, 4.67, -7.803], [-6.108, 1.184, -7.761], [-1.988, 1.197, -7.788], [-0.014, 4.625, -7.78], [-4.034, 4.603, -7.752], [-8.027, 4.634, -5.325], [-4.013, 4.634, -5.325], [-6.02, 1.158, -5.325], [0.0, 4.634, -5.325], [-2.007, 1.158, -5.325], [-10.033, 1.158, -5.325], [-12.04, -2.317, -5.325], [-6.02, -1.158, -4.506], [-2.007, 5.793, -4.506], [-4.013, 2.317, -4.506], [-12.04, 2.317, -4.506], [0.0, 2.317, -4.506], [-8.027, 2.317, -4.506], [-10.033, -1.158, -4.506], [-6.02, -1.158, -2.048], [-2.007, 5.793, -2.048], [-4.013, 2.317, -2.048], [-12.04, 2.317, -2.048], [0.0, 2.317, -2.048], [-8.027, 2.317, -2.048], [-10.033, -1.158, -2.048], [-4.013, 0.0, -1.229], [0.0, 6.951, -1.229], [-2.007, 3.476, -1.229], [-10.033, 3.476, -1.229], [-12.04, 0.0, -1.229], [-6.02, 3.476, -1.229], [-8.027, 0.0, -1.229], [-4.013, 0.0, 1.229], [0.0, 6.951, 1.229], [-2.007, 3.476, 1.229], [-10.033, 3.476, 1.229], [-12.04, 0.0, 1.229], [-6.02, 3.476, 1.229], [-8.027, 0.0, 1.229], [-2.007, 1.158, 2.048], [-12.04, -2.317, 2.048], [0.0, 4.634, 2.048], [-8.027, 4.634, 2.048], [-10.033, 1.158, 2.048], [-4.013, 4.634, 2.048], [-6.02, 1.158, 2.048], [-2.007, 1.158, 4.506], [-12.04, -2.317, 4.506], [0.0, 4.634, 4.506], [-8.027, 4.634, 4.506], [-10.033, 1.158, 4.506], [-4.013, 4.634, 4.506], [-6.02, 1.158, 4.506], [0.0, 2.317, 5.325], [-10.033, -1.158, 5.325], [-12.04, 2.317, 5.325], [-6.02, -1.158, 5.325], [-8.027, 2.317, 5.325], [-2.007, 5.793, 5.325], [-4.013, 2.317, 5.325], [-4.011, 2.301, 7.761], [-8.042, 2.28, 7.762], [-6.042, -1.235, 7.799], [-1.928, 5.807, 7.793], [-10.032, -1.18, 7.834], [-14.043, -1.162, 7.805], [-12.059, 2.375, 7.843], [-3.995, -0.052, 8.431], [-6.032, 3.361, 8.601], [-12.052, 0.033, 8.58], [-2.031, 3.477, 8.626], [-8.024, -0.027, 8.618], [-9.998, 3.433, 8.674], [-0.029, 0.059, 8.83], [-0.834, 2.353, 10.65], [-4.103, -0.128, 10.826], [-5.94, 2.87, 11.02], [-12.5, 0.291, 10.992], [-2.477, 4.078, 11.185], [-8.033, -0.044, 11.091], [-9.676, 3.149, 11.133], [-0.206, 0.13, 11.483], [-3.684, 2.022, 11.878], [-7.574, 4.679, 11.919], [-4.676, 4.703, 12.015], [-10.286, 0.456, 12.003], [-11.959, 2.721, 12.042], [-0.385, 4.721, 12.276], [-7.766, 2.09, 12.413], [-12.736, -1.55, 12.56], [-5.919, 0.097, 12.453], [-2.477, -0.325, 12.762], [-10.132, -2.161, 13.026], [-1.249, 1.937, 13.498], [-8.268, 3.81, 13.829], [-8.314, -0.207, 13.872], [-2.745, 4.109, 13.93], [-1.142, 5.454, 14.128], [-9.878, 2.272, 14.119], [-11.571, 3.421, 14.077], [-4.586, 4.956, 14.143], [-5.129, 2.534, 14.128], [-12.252, 0.744, 14.142], [-10.401, -0.158, 14.162], [-3.275, 1.483, 14.04], [-13.64, 3.335, 14.377], [-6.545, 0.869, 14.429], [-13.598, -0.964, 14.558], [-6.558, 4.868, 14.583], [-4.644, 0.005, 14.96], [-11.766, -1.712, 15.266], [-7.538, 2.365, 15.451], [-0.525, 4.08, 15.568], [-9.139, -2.288, 15.642], [-2.095, -0.504, 15.687], [-2.8, 2.144, 16.031], [-9.844, 0.366, 16.17], [-4.369, 4.487, 16.223], [-11.542, 2.673, 16.218], [-7.057, -0.079, 16.542], [-0.163, 1.593, 16.567], [-5.354, 1.986, 17.202], [-12.434, 0.197, 17.272], [-5.354, -1.09, 17.442], [-12.352, -2.755, 17.39], [-6.906, 4.358, 17.482], [-13.857, 2.608, 17.604], [-1.596, 0.139, 17.656], [-8.618, -1.43, 17.512], [-7.442, 1.816, 17.601], [-0.406, 3.41, 17.822], [-2.141, 4.557, 17.801], [-9.227, 2.816, 17.698], [-3.662, 2.991, 17.916], [-10.711, 1.209, 17.969], [-3.676, 0.021, 18.022], [-10.636, -1.71, 18.05], [-1.93, 2.053, 18.757], [-8.835, 0.362, 18.761], [-4.643, 4.462, 19.015], [-11.544, 2.753, 19.107], [-6.227, -0.181, 19.256], [-13.222, -1.88, 19.17], [-13.926, 0.789, 19.683], [-6.914, 2.478, 19.539], [-1.474, 6.558, 19.8], [-8.519, 4.825, 19.783], [-4.328, 1.997, 20.199], [-11.262, 0.197, 20.06]]}}, {"contact_face": "(11-1)", "contact_strains_percent": [5.8, -4.3], "area_angstrom2": 97.6, "formula": "B21Ge103Pd65", "electron_barrier_eV": 0.7, "hole_barrier_eV": -0.05, "interface_energy_J_per_m2": 0.29, "k_mesh": [4, 2, 1], "largest_force_eV_per_angstrom": 0.095, "relaxation_settled": true, "thickest_mixed_layer_angstrom": 3.8, "contact_atoms": 86, "contact_atoms_over_3.6_angstrom_from_the_semiconductors": 32, "structure_from_the_learned_potential": {"lattice_angstrom": [[0.0, 6.951, 0.0], [-14.047, -3.476, 0.0], [5.203, 0.995, 35.365]], "species": ["B", "B", "Pd", "Pd", "B", "B", "Pd", "Pd", "Pd", "Pd", "Pd", "Pd", "B", "B", "Pd", "Pd", "Pd", "Pd", "Pd", "Pd", "Pd", "Pd", "Ge", "Ge", "Pd", "Ge", "Pd", "Ge", "Ge", "Ge", "Pd", "Ge", "Pd", "Ge", "Ge", "Ge", "Ge", "Ge", "Ge", "Ge", "Ge", "Ge", "Ge", "Ge", "Ge", "Ge", "Ge", "Ge", "Ge", "Ge", "Ge", "Ge", "Ge", "Ge", "Ge", "Ge", "Ge", "Ge", "Ge", "Ge", "Ge", "Ge", "Ge", "Ge", "Ge", "Ge", "Ge", "Ge", "Ge", "Ge", "Ge", "Ge", "Ge", "Ge", "Ge", "Ge", "Ge", "Ge", "Ge", "Ge", "Ge", "Ge", "Ge", "Ge", "Ge", "Ge", "Ge", "Ge", "Ge", "Ge", "Ge", "Ge", "Ge", "Ge", "Ge", "Ge", "Ge", "Ge", "Ge", "Ge", "Ge", "Ge", "Ge", "Ge", "Ge", "Ge", "Ge", "Ge", "Ge", "Ge", "Ge", "Ge", "Ge", "Ge", "Ge", "Ge", "Ge", "Pd", "Ge", "Ge", "Ge", "Ge", "Ge", "Ge", "Ge", "Pd", "Pd", "Pd", "Pd", "Pd", "Ge", "Ge", "Pd", "Pd", "Pd", "B", "Pd", "Pd", "B", "Ge", "Pd", "Ge", "B", "Pd", "Ge", "Pd", "Pd", "Pd", "Pd", "Pd", "Pd", "Pd", "B", "B", "Pd", "B", "Pd", "Pd", "Pd", "Pd", "B", "B", "B", "Pd", "Pd", "Pd", "Pd", "B", "B", "Pd", "Pd", "Pd", "Pd", "Pd", "Pd", "Pd", "Pd", "B", "B", "Pd", "Pd", "Pd", "Pd", "B", "B", "Pd", "Pd", "Pd", "Pd"], "cartesian_positions_angstrom": [[-6.101, 0.18, -14.731], [-13.208, 1.58, -14.799], [-7.157, 1.975, -14.493], [-14.278, -3.404, -14.521], [-9.55, 0.92, -14.223], [-2.204, -0.651, -14.398], [-2.449, 1.852, -14.476], [-9.707, 3.373, -14.199], [-13.327, -0.778, -14.233], [-4.299, -0.44, -13.95], [-6.279, 4.483, -13.87], [-11.518, 1.364, -13.538], [-8.334, -2.135, -13.745], [-1.231, 3.234, -13.614], [-9.997, -0.911, -13.046], [-2.885, 4.326, -12.961], [-14.107, 1.435, -12.64], [-6.557, -0.105, -12.393], [-12.272, -2.861, -12.541], [-4.229, 1.778, -12.192], [-8.887, 1.542, -12.269], [-2.123, -0.063, -12.312], [-6.573, 2.427, -12.109], [-12.427, -0.322, -11.808], [-14.852, -1.176, -11.818], [-4.317, -0.45, -11.174], [-8.231, 4.293, -11.706], [-10.457, 3.075, -11.268], [-14.072, -3.55, -11.101], [-2.881, 3.252, -10.814], [-5.219, 4.215, -11.139], [-8.521, -0.368, -10.815], [-10.765, -1.506, -10.473], [-11.983, -0.026, -8.779], [-5.976, 3.58, -8.83], [-4.032, -0.015, -8.686], [-14.03, 3.475, -8.626], [-10.046, 3.481, -8.674], [-2.072, 3.478, -8.512], [-8.028, 0.017, -8.46], [-5.988, 1.256, -7.859], [-10.07, 1.17, -7.773], [-4.067, 4.675, -7.728], [0.038, 4.602, -7.871], [-7.992, 4.606, -7.79], [-2.023, 1.123, -7.803], [-12.034, -2.295, -7.795], [-8.027, 4.634, -5.325], [-4.013, 4.634, -5.325], [-6.02, 1.158, -5.325], [0.0, 4.634, -5.325], [-2.007, 1.158, -5.325], [-10.033, 1.158, -5.325], [-12.04, -2.317, -5.325], [-6.02, -1.158, -4.506], [-2.007, 5.793, -4.506], [-4.013, 2.317, -4.506], [-12.04, 2.317, -4.506], [0.0, 2.317, -4.506], [-8.027, 2.317, -4.506], [-10.033, -1.158, -4.506], [-6.02, -1.158, -2.048], [-2.007, 5.793, -2.048], [-4.013, 2.317, -2.048], [-12.04, 2.317, -2.048], [0.0, 2.317, -2.048], [-8.027, 2.317, -2.048], [-10.033, -1.158, -2.048], [-4.013, 0.0, -1.229], [0.0, 6.951, -1.229], [-2.007, 3.476, -1.229], [-10.033, 3.476, -1.229], [-12.04, 0.0, -1.229], [-6.02, 3.476, -1.229], [-8.027, 0.0, -1.229], [-4.013, 0.0, 1.229], [0.0, 6.951, 1.229], [-2.007, 3.476, 1.229], [-10.033, 3.476, 1.229], [-12.04, 0.0, 1.229], [-6.02, 3.476, 1.229], [-8.027, 0.0, 1.229], [-2.007, 1.158, 2.048], [-12.04, -2.317, 2.048], [0.0, 4.634, 2.048], [-8.027, 4.634, 2.048], [-10.033, 1.158, 2.048], [-4.013, 4.634, 2.048], [-6.02, 1.158, 2.048], [-2.007, 1.158, 4.506], [-12.04, -2.317, 4.506], [0.0, 4.634, 4.506], [-8.027, 4.634, 4.506], [-10.033, 1.158, 4.506], [-4.013, 4.634, 4.506], [-6.02, 1.158, 4.506], [0.0, 2.317, 5.325], [-10.033, -1.158, 5.325], [-12.04, 2.317, 5.325], [-6.02, -1.158, 5.325], [-8.027, 2.317, 5.325], [-2.007, 5.793, 5.325], [-4.013, 2.317, 5.325], [-2.032, 5.79, 7.715], [-10.067, -1.141, 7.796], [-12.06, 2.298, 7.794], [-14.026, -1.161, 7.812], [-8.059, 2.326, 7.803], [-6.04, -1.108, 7.823], [-4.001, 2.25, 7.844], [-6.01, 3.489, 8.602], [-1.984, 3.497, 8.568], [-0.035, 6.924, 8.594], [-10.083, 3.486, 8.6], [-12.045, 0.005, 8.696], [-8.099, 0.009, 8.751], [-3.98, -0.09, 8.786], [-5.689, 4.699, 10.877], [-1.775, 4.217, 10.92], [-0.728, 6.558, 10.964], [-7.886, -1.205, 11.068], [-6.633, 2.471, 11.07], [-10.2, 3.244, 11.073], [-11.894, -0.273, 11.2], [-4.26, 1.733, 11.394], [-3.362, -0.586, 11.197], [-8.72, 1.205, 11.326], [-12.668, -2.665, 11.841], [-9.956, -1.585, 12.218], [-1.781, 1.5, 12.372], [-12.12, 1.94, 12.6], [-5.492, -0.549, 12.626], [-3.482, 3.754, 12.666], [-0.039, 3.658, 12.687], [-5.927, 1.841, 13.515], [-13.759, -1.769, 13.49], [-0.213, 6.634, 13.788], [-7.733, -0.535, 13.867], [-1.825, 3.038, 13.867], [-2.899, -0.243, 13.771], [-10.277, 0.666, 13.759], [-8.377, 2.122, 13.628], [-9.249, -2.152, 14.099], [-11.918, -1.509, 14.304], [-5.129, 3.896, 14.672], [-12.632, 1.226, 14.99], [-2.086, 4.772, 15.035], [-5.109, -0.625, 15.082], [-3.357, 2.018, 14.955], [-10.434, 3.232, 14.993], [-7.554, 3.858, 15.196], [-0.403, 2.537, 15.357], [-6.981, 0.109, 15.763], [-0.23, 5.706, 15.693], [-9.611, -1.239, 15.912], [-10.738, 0.596, 15.844], [-8.598, 1.337, 16.149], [-1.676, 0.237, 16.273], [-5.867, 1.86, 16.413], [-12.968, -3.229, 16.472], [-2.506, 5.466, 17.135], [-3.822, 1.911, 17.081], [-10.913, -2.754, 16.897], [-4.191, 4.126, 17.0], [-12.092, -0.717, 17.103], [-6.944, -1.223, 17.29], [-0.465, 4.582, 17.425], [-7.348, 3.011, 17.298], [-0.146, 1.689, 17.413], [-4.066, -0.059, 17.595], [-11.122, 1.823, 17.465], [-9.113, 3.762, 17.921], [-2.07, 2.416, 17.981], [-2.694, 5.044, 19.148], [-9.608, -0.434, 18.549], [-7.5, 1.464, 18.768], [-0.594, 0.102, 18.87], [-4.848, 4.598, 19.049], [-11.61, 0.236, 18.973], [-4.697, 2.372, 19.126], [-11.654, -2.722, 18.979], [-6.845, 4.036, 19.448], [-13.701, -0.858, 19.383], [-7.733, -0.944, 19.384], [-0.71, 4.406, 19.704], [-5.673, -0.471, 19.74], [-12.825, 1.715, 19.768], [-2.924, 0.529, 20.384], [-10.056, 2.058, 20.089]]}, "structure_relaxed_in_r2scan": {"lattice_angstrom": [[0.0, 6.951, 0.0], [-14.047, -3.476, 0.0], [5.253, 1.038, 35.339]], "species": ["B", "B", "Pd", "Pd", "B", "B", "Pd", "Pd", "Pd", "Pd", "Pd", "Pd", "B", "B", "Pd", "Pd", "Pd", "Pd", "Pd", "Pd", "Pd", "Pd", "Ge", "Ge", "Pd", "Ge", "Pd", "Ge", "Ge", "Ge", "Pd", "Ge", "Pd", "Ge", "Ge", "Ge", "Ge", "Ge", "Ge", "Ge", "Ge", "Ge", "Ge", "Ge", "Ge", "Ge", "Ge", "Ge", "Ge", "Ge", "Ge", "Ge", "Ge", "Ge", "Ge", "Ge", "Ge", "Ge", "Ge", "Ge", "Ge", "Ge", "Ge", "Ge", "Ge", "Ge", "Ge", "Ge", "Ge", "Ge", "Ge", "Ge", "Ge", "Ge", "Ge", "Ge", "Ge", "Ge", "Ge", "Ge", "Ge", "Ge", "Ge", "Ge", "Ge", "Ge", "Ge", "Ge", "Ge", "Ge", "Ge", "Ge", "Ge", "Ge", "Ge", "Ge", "Ge", "Ge", "Ge", "Ge", "Ge", "Ge", "Ge", "Ge", "Ge", "Ge", "Ge", "Ge", "Ge", "Ge", "Ge", "Ge", "Ge", "Ge", "Ge", "Ge", "Ge", "Pd", "Ge", "Ge", "Ge", "Ge", "Ge", "Ge", "Ge", "Pd", "Pd", "Pd", "Pd", "Pd", "Ge", "Ge", "Pd", "Pd", "Pd", "B", "Pd", "Pd", "B", "Ge", "Pd", "Ge", "B", "Pd", "Ge", "Pd", "Pd", "Pd", "Pd", "Pd", "Pd", "Pd", "B", "B", "Pd", "B", "Pd", "Pd", "Pd", "Pd", "B", "B", "B", "Pd", "Pd", "Pd", "Pd", "B", "B", "Pd", "Pd", "Pd", "Pd", "Pd", "Pd", "Pd", "Pd", "B", "B", "Pd", "Pd", "Pd", "Pd", "B", "B", "Pd", "Pd", "Pd", "Pd"], "cartesian_positions_angstrom": [[-6.106, 0.153, -14.69], [-13.239, 1.562, -14.776], [-7.138, 1.968, -14.469], [-14.299, -3.436, -14.585], [-9.533, 0.922, -14.193], [-2.223, -0.709, -14.4], [-2.45, 1.871, -14.468], [-9.732, 3.359, -14.174], [-13.342, -0.805, -14.201], [-4.296, -0.394, -13.914], [-6.269, 4.531, -13.874], [-11.532, 1.355, -13.564], [-8.347, -2.122, -13.742], [-1.23, 3.241, -13.55], [-9.995, -0.899, -13.062], [-2.878, 4.36, -12.964], [-14.109, 1.462, -12.632], [-6.523, -0.072, -12.335], [-12.307, -2.877, -12.558], [-4.173, 1.807, -12.171], [-8.871, 1.546, -12.258], [-2.093, -0.022, -12.332], [-6.54, 2.437, -12.08], [-12.424, -0.281, -11.772], [-14.84, -1.161, -11.75], [-4.272, -0.445, -11.16], [-8.204, 4.3, -11.736], [-10.474, 3.083, -11.256], [-14.063, -3.539, -11.055], [-2.886, 3.332, -10.782], [-5.233, 4.239, -11.13], [-8.547, -0.384, -10.819], [-10.778, -1.528, -10.508], [-11.988, -0.021, -8.784], [-5.977, 3.585, -8.801], [-4.031, -0.013, -8.666], [-14.026, 3.482, -8.589], [-10.058, 3.503, -8.651], [-2.059, 3.483, -8.489], [-8.032, 0.018, -8.465], [-5.995, 1.254, -7.862], [-10.076, 1.173, -7.786], [-4.064, 4.662, -7.726], [0.044, 4.602, -7.859], [-8.001, 4.599, -7.797], [-2.027, 1.124, -7.806], [-12.042, -2.283, -7.778], [-8.027, 4.634, -5.325], [-4.013, 4.634, -5.325], [-6.02, 1.158, -5.325], [0.0, 4.634, -5.325], [-2.007, 1.158, -5.325], [-10.033, 1.158, -5.325], [-12.04, -2.317, -5.325], [-6.02, -1.158, -4.506], [-2.007, 5.793, -4.506], [-4.013, 2.317, -4.506], [-12.04, 2.317, -4.506], [0.0, 2.317, -4.506], [-8.027, 2.317, -4.506], [-10.033, -1.158, -4.506], [-6.02, -1.158, -2.048], [-2.007, 5.793, -2.048], [-4.013, 2.317, -2.048], [-12.04, 2.317, -2.048], [0.0, 2.317, -2.048], [-8.027, 2.317, -2.048], [-10.033, -1.158, -2.048], [-4.013, 0.0, -1.229], [0.0, 6.951, -1.229], [-2.007, 3.476, -1.229], [-10.033, 3.476, -1.229], [-12.04, 0.0, -1.229], [-6.02, 3.476, -1.229], [-8.027, 0.0, -1.229], [-4.013, 0.0, 1.229], [0.0, 6.951, 1.229], [-2.007, 3.476, 1.229], [-10.033, 3.476, 1.229], [-12.04, 0.0, 1.229], [-6.02, 3.476, 1.229], [-8.027, 0.0, 1.229], [-2.007, 1.158, 2.048], [-12.04, -2.317, 2.048], [0.0, 4.634, 2.048], [-8.027, 4.634, 2.048], [-10.033, 1.158, 2.048], [-4.013, 4.634, 2.048], [-6.02, 1.158, 2.048], [-2.007, 1.158, 4.506], [-12.04, -2.317, 4.506], [0.0, 4.634, 4.506], [-8.027, 4.634, 4.506], [-10.033, 1.158, 4.506], [-4.013, 4.634, 4.506], [-6.02, 1.158, 4.506], [0.0, 2.317, 5.325], [-10.033, -1.158, 5.325], [-12.04, 2.317, 5.325], [-6.02, -1.158, 5.325], [-8.027, 2.317, 5.325], [-2.007, 5.793, 5.325], [-4.013, 2.317, 5.325], [-2.025, 5.792, 7.726], [-10.049, -1.155, 7.802], [-12.069, 2.284, 7.8], [-14.028, -1.16, 7.83], [-8.056, 2.31, 7.804], [-6.028, -1.099, 7.822], [-4.001, 2.247, 7.835], [-6.012, 3.486, 8.562], [-1.994, 3.491, 8.572], [-0.029, 6.922, 8.624], [-10.083, 3.463, 8.586], [-12.022, -0.019, 8.701], [-8.074, -0.01, 8.757], [-3.978, -0.083, 8.763], [-5.632, 4.611, 10.832], [-1.825, 4.208, 10.914], [-0.739, 6.507, 11.015], [-7.836, -1.31, 11.107], [-6.677, 2.42, 11.061], [-10.149, 3.149, 11.035], [-11.848, -0.238, 11.224], [-4.262, 1.72, 11.333], [-3.384, -0.62, 11.179], [-8.717, 1.071, 11.31], [-12.658, -2.634, 11.784], [-9.948, -1.684, 12.218], [-1.83, 1.471, 12.346], [-12.098, 1.956, 12.558], [-5.516, -0.554, 12.575], [-3.508, 3.725, 12.666], [-0.056, 3.642, 12.663], [-5.924, 1.893, 13.469], [-13.809, -1.778, 13.446], [-0.252, 6.616, 13.696], [-7.726, -0.558, 13.819], [-1.796, 2.996, 13.856], [-2.96, -0.24, 13.793], [-10.263, 0.618, 13.746], [-8.415, 2.166, 13.609], [-9.204, -2.192, 14.087], [-11.972, -1.501, 14.261], [-5.131, 3.895, 14.668], [-12.622, 1.256, 14.955], [-2.044, 4.752, 15.002], [-5.189, -0.639, 15.048], [-3.362, 2.034, 14.987], [-10.478, 3.244, 14.937], [-7.544, 3.848, 15.222], [-0.399, 2.52, 15.36], [-7.035, 0.147, 15.729], [-0.218, 5.736, 15.637], [-9.639, -1.245, 15.872], [-10.755, 0.602, 15.825], [-8.644, 1.342, 16.157], [-1.695, 0.207, 16.255], [-5.874, 1.846, 16.424], [-12.974, -3.211, 16.431], [-2.515, 5.431, 17.094], [-3.83, 1.902, 17.119], [-10.945, -2.761, 16.872], [-4.216, 4.131, 17.0], [-12.082, -0.715, 17.088], [-6.98, -1.174, 17.272], [-0.434, 4.648, 17.42], [-7.324, 3.036, 17.323], [-0.101, 1.741, 17.412], [-4.086, -0.075, 17.555], [-11.145, 1.832, 17.453], [-9.13, 3.741, 17.866], [-2.05, 2.46, 17.922], [-2.673, 5.073, 19.139], [-9.592, -0.45, 18.537], [-7.51, 1.456, 18.761], [-0.556, 0.162, 18.857], [-4.812, 4.591, 19.075], [-11.589, 0.268, 18.955], [-4.676, 2.366, 19.12], [-11.645, -2.724, 18.979], [-6.83, 4.029, 19.351], [-13.666, -0.802, 19.354], [-7.704, -0.902, 19.371], [-0.686, 4.453, 19.699], [-5.655, -0.479, 19.726], [-12.806, 1.765, 19.761], [-2.882, 0.573, 20.344], [-10.022, 2.048, 20.063]]}}, {"contact_face": "(20-1)", "contact_strains_percent": [-1.6, -3.9], "area_angstrom2": 111.6, "formula": "B35Ge112Pd102", "electron_barrier_eV": 0.6, "hole_barrier_eV": 0.05, "interface_energy_J_per_m2": 0.3, "rough_electron_barriers_at_the_semiconductors_upper_and_lower_faces_from_the_field_in_its_middle_eV": [0.52, 0.69], "depth_of_the_deepest_atom_whose_bonding_differs_from_the_bulks_angstrom": 4.1, "k_mesh": [4, 2, 1], "largest_force_eV_per_angstrom": 0.078, "relaxation_settled": true, "thickest_mixed_layer_angstrom": 1.8, "contact_atoms": 137, "contact_atoms_over_3.6_angstrom_from_the_semiconductors": 87, "structure_from_the_learned_potential": {"lattice_angstrom": [[-8.027, 0.0, 0.0], [4.013, -13.902, 0.0], [-3.714, 4.667, 38.388]], "species": ["B", "Pd", "Pd", "Pd", "B", "B", "Pd", "Pd", "Pd", "Pd", "Pd", "Pd", "Pd", "B", "B", "B", "Pd", "Pd", "Pd", "Pd", "Pd", "B", "B", "Ge", "Pd", "Pd", "Pd", "Pd", "Pd", "Pd", "Pd", "Ge", "Pd", "Ge", "Ge", "Pd", "Pd", "Ge", "Ge", "Pd", "Ge", "Ge", "Pd", "Ge", "Ge", "Ge", "Ge", "Ge", "Ge", "Ge", "Ge", "Ge", "Ge", "Ge", "Ge", "Ge", "Ge", "Ge", "Ge", "Ge", "Ge", "Ge", "Ge", "Ge", "Ge", "Ge", "Ge", "Ge", "Ge", "Ge", "Ge", "Ge", "Ge", "Ge", "Ge", "Ge", "Ge", "Ge", "Ge", "Ge", "Ge", "Ge", "Ge", "Ge", "Ge", "Ge", "Ge", "Ge", "Ge", "Ge", "Ge", "Ge", "Ge", "Ge", "Ge", "Ge", "Ge", "Ge", "Ge", "Ge", "Ge", "Ge", "Ge", "Ge", "Ge", "Ge", "Ge", "Ge", "Ge", "Ge", "Ge", "Ge", "Ge", "Ge", "Ge", "Ge", "Ge", "Ge", "Ge", "Ge", "Ge", "Ge", "Ge", "Ge", "Ge", "Ge", "Ge", "Ge", "Ge", "Ge", "Ge", "Ge", "Ge", "Ge", "Ge", "Ge", "Ge", "Ge", "Ge", "Pd", "Pd", "Ge", "Ge", "Ge", "Ge", "Ge", "Ge", "Ge", "Pd", "Pd", "Pd", "Ge", "Pd", "Pd", "Pd", "Pd", "Pd", "Pd", "Pd", "Pd", "Pd", "Pd", "B", "B", "B", "Pd", "Pd", "Pd", "B", "B", "B", "Pd", "Pd", "Pd", "Pd", "Pd", "Pd", "Pd", "Pd", "Pd", "B", "B", "B", "Pd", "Pd", "Pd", "Pd", "Pd", "Pd", "B", "B", "B", "Pd", "Pd", "Pd", "Pd", "Pd", "Pd", "Pd", "Pd", "Pd", "B", "B", "B", "Pd", "Pd", "Pd", "Pd", "Pd", "Pd", "B", "B", "B", "Pd", "Pd", "Pd", "Pd", "Pd", "Pd", "Pd", "Pd", "Pd", "B", "B", "B", "Pd", "Pd", "Pd", "Pd", "Pd", "Pd", "B", "B", "B", "Pd", "Pd", "Pd", "Pd", "Pd", "Pd", "Pd", "Pd", "Pd", "B", "B", "B", "Pd", "Pd", "Pd"], "cartesian_positions_angstrom": [[2.796, -13.538, -15.014], [-4.604, -9.814, -14.91], [-7.317, -0.535, -14.884], [-5.888, -5.351, -14.912], [1.504, -8.881, -14.882], [0.366, -4.386, -14.659], [-2.375, -8.089, -14.695], [-0.87, -12.91, -14.62], [-3.615, -3.646, -14.618], [-1.429, -5.562, -14.571], [-2.833, -0.933, -14.481], [-0.925, -2.807, -14.428], [-0.207, -10.164, -14.347], [-2.486, -10.115, -14.089], [-3.704, -5.737, -14.129], [-5.041, -1.141, -14.028], [1.854, -12.017, -13.986], [-6.204, -2.877, -13.669], [0.41, -7.616, -13.649], [-3.335, -11.97, -13.645], [-4.826, -7.409, -13.51], [-1.338, -8.797, -13.008], [-1.905, -2.096, -12.763], [-0.506, -11.84, -12.465], [0.282, -4.989, -12.382], [-5.926, -0.232, -12.324], [-3.312, -9.42, -12.21], [-3.916, -2.207, -12.218], [-4.036, -5.048, -12.145], [-1.908, -6.909, -12.076], [-1.796, -0.104, -12.048], [3.166, -11.368, -11.835], [-0.068, -2.244, -11.737], [-1.9, -4.034, -11.282], [-5.928, -3.664, -11.267], [2.065, -9.061, -11.217], [-0.681, -9.546, -11.207], [0.407, -7.153, -11.078], [-4.197, -7.3, -11.053], [-2.446, -11.747, -10.912], [-3.96, -0.175, -10.836], [-7.789, 0.014, -10.74], [1.1, -11.761, -10.612], [-2.021, -10.379, -8.854], [1.953, -10.2, -8.8], [-1.978, -3.503, -8.761], [-5.995, -3.472, -8.717], [0.008, -6.922, -8.616], [-4.018, -6.946, -8.59], [0.007, -13.898, -8.418], [-8.02, 0.008, -8.35], [2.006, -12.597, -7.815], [-2.004, -5.765, -7.814], [-3.997, -9.268, -7.821], [-0.062, -9.232, -7.796], [-3.976, -2.371, -7.805], [-6.018, -5.764, -7.79], [0.006, -2.371, -7.793], [-1.997, -12.645, -7.76], [0.0, -2.317, -5.325], [2.007, -12.744, -5.325], [0.0, -9.268, -5.325], [-4.013, -2.317, -5.325], [-2.007, -12.744, -5.325], [-4.013, -9.268, -5.325], [-6.02, -5.793, -5.325], [-2.007, -5.793, -5.325], [-6.02, -1.158, -4.506], [-4.013, -11.585, -4.506], [2.007, -8.11, -4.506], [-2.007, -1.158, -4.506], [0.0, -11.585, -4.506], [-2.007, -8.11, -4.506], [-4.013, -4.634, -4.506], [0.0, -4.634, -4.506], [-6.02, -1.158, -2.048], [-4.013, -11.585, -2.048], [2.007, -8.11, -2.048], [-2.007, -1.158, -2.048], [0.0, -11.585, -2.048], [-2.007, -8.11, -2.048], [-4.013, -4.634, -2.048], [0.0, -4.634, -2.048], [-4.013, 0.0, -1.229], [-2.007, -10.427, -1.229], [-4.013, -6.951, -1.229], [0.0, 0.0, -1.229], [2.007, -10.427, -1.229], [0.0, -6.951, -1.229], [-2.007, -3.476, -1.229], [-6.02, -3.476, -1.229], [-4.013, 0.0, 1.229], [-2.007, -10.427, 1.229], [-4.013, -6.951, 1.229], [0.0, 0.0, 1.229], [2.007, -10.427, 1.229], [0.0, -6.951, 1.229], [-2.007, -3.476, 1.229], [-6.02, -3.476, 1.229], [2.007, -12.744, 2.048], [0.0, -9.268, 2.048], [-2.007, -5.793, 2.048], [-2.007, -12.744, 2.048], [-4.013, -9.268, 2.048], [-6.02, -5.793, 2.048], [0.0, -2.317, 2.048], [-4.013, -2.317, 2.048], [2.007, -12.744, 4.506], [0.0, -9.268, 4.506], [-2.007, -5.793, 4.506], [-2.007, -12.744, 4.506], [-4.013, -9.268, 4.506], [-6.02, -5.793, 4.506], [0.0, -2.317, 4.506], [-4.013, -2.317, 4.506], [-4.013, -11.585, 5.325], [2.007, -8.11, 5.325], [0.0, -4.634, 5.325], [0.0, -11.585, 5.325], [-2.007, -8.11, 5.325], [-4.013, -4.634, 5.325], [-6.02, -1.158, 5.325], [-2.007, -1.158, 5.325], [-1.968, -8.115, 7.746], [0.005, -11.641, 7.756], [-4.058, -11.586, 7.781], [-0.025, -4.572, 7.782], [-5.929, -1.122, 7.806], [-3.988, -4.647, 7.815], [2.018, -8.136, 7.845], [-2.006, -1.17, 7.88], [-2.001, -10.449, 8.503], [-6.008, -3.457, 8.537], [-7.972, 0.001, 8.58], [-3.978, -6.978, 8.624], [0.044, -6.89, 8.636], [1.942, -10.468, 8.657], [-2.035, -3.498, 8.803], [0.05, -13.862, 8.825], [-1.647, -7.62, 10.332], [-0.508, -4.97, 10.456], [-2.015, -10.31, 10.959], [-6.45, -3.472, 10.975], [-3.594, -13.598, 10.999], [1.59, -10.949, 11.086], [-4.033, -7.01, 11.138], [0.425, -13.254, 11.392], [-2.278, -3.571, 11.511], [-6.1, -5.935, 11.622], [-0.303, -2.089, 11.843], [-5.734, -1.205, 11.83], [0.072, -7.499, 12.012], [-4.154, -11.148, 11.953], [2.312, -8.748, 12.143], [-1.738, -12.415, 12.398], [-4.535, -3.791, 12.576], [-3.123, -1.446, 12.558], [-2.262, -5.932, 12.612], [-0.207, -10.099, 12.599], [-2.894, -8.63, 12.599], [2.824, -13.531, 12.871], [0.169, -4.523, 13.164], [-7.12, -0.532, 13.232], [-4.345, -9.779, 13.476], [-5.715, -5.222, 13.524], [0.476, -12.643, 13.999], [-2.166, -3.424, 14.128], [-0.782, -7.874, 14.228], [-4.032, -2.415, 14.33], [-1.159, -11.444, 14.297], [-2.668, -7.018, 14.454], [2.533, -10.923, 14.655], [-0.041, -1.679, 14.688], [-5.372, -0.849, 14.677], [1.333, -6.357, 14.894], [-4.032, -5.5, 14.882], [-4.676, -8.263, 14.861], [-2.69, -10.169, 14.882], [-3.38, -12.88, 14.755], [-6.024, -3.615, 14.948], [-0.174, -3.729, 15.162], [1.307, -8.349, 15.47], [2.516, -12.996, 15.057], [-2.594, -0.879, 15.37], [-1.258, -5.514, 15.556], [0.085, -10.075, 15.503], [-3.86, -3.043, 16.405], [-2.563, -7.704, 16.474], [-1.236, -12.308, 16.298], [-6.406, -0.137, 16.557], [-5.039, -4.774, 16.734], [-3.676, -9.431, 16.793], [-1.182, -3.029, 16.98], [0.105, -7.684, 17.118], [1.447, -12.31, 16.891], [-0.553, -0.193, 17.053], [0.788, -4.821, 17.218], [2.156, -9.48, 17.158], [-6.537, -2.14, 17.222], [-5.206, -6.817, 17.291], [-3.877, -11.456, 17.194], [-2.358, -1.385, 17.489], [-1.0, -5.998, 17.669], [0.359, -10.668, 17.599], [-4.315, -0.616, 17.631], [-2.978, -5.282, 17.772], [-1.638, -9.959, 17.774], [-5.186, -4.116, 18.766], [-3.86, -8.789, 18.821], [-2.526, -13.394, 18.676], [0.833, -3.406, 18.92], [2.203, -8.005, 19.004], [3.54, -12.675, 18.886], [-2.972, -2.58, 19.23], [-1.653, -7.232, 19.344], [-0.278, -11.884, 19.252], [-1.004, -4.574, 19.466], [0.406, -9.228, 19.407], [-2.288, 0.056, 19.287], [-0.297, -1.753, 19.49], [1.019, -6.381, 19.573], [2.394, -11.048, 19.525], [-3.168, -4.589, 19.843], [-1.759, -9.277, 19.825], [-4.427, -0.017, 19.719], [-5.612, -1.728, 19.982], [-4.294, -6.362, 20.073], [-2.929, -11.029, 20.087], [1.107, -3.938, 21.008], [2.443, -8.598, 21.076], [3.727, -13.214, 20.982], [-1.363, -1.094, 21.28], [-0.09, -5.651, 21.349], [1.357, -10.404, 21.363], [-4.171, -3.885, 21.642], [-2.786, -8.568, 21.618], [-1.534, -13.23, 21.469], [-3.489, -1.118, 21.57], [-2.25, -5.779, 21.768], [-0.798, -10.397, 21.617], [-1.475, -3.131, 21.898], [-0.115, -7.71, 21.859], [1.206, -12.443, 21.892], [-5.333, -2.213, 22.034], [-4.074, -6.999, 22.079], [-2.637, -11.591, 22.139], [-7.323, -1.478, 22.229], [-5.974, -6.124, 22.34], [-4.662, -10.839, 22.352]]}, "structure_relaxed_in_r2scan": {"lattice_angstrom": [[-8.027, 0.0, 0.0], [4.013, -13.902, 0.0], [-3.722, 4.666, 38.366]], "species": ["B", "Pd", "Pd", "Pd", "B", "B", "Pd", "Pd", "Pd", "Pd", "Pd", "Pd", "Pd", "B", "B", "B", "Pd", "Pd", "Pd", "Pd", "Pd", "B", "B", "Ge", "Pd", "Pd", "Pd", "Pd", "Pd", "Pd", "Pd", "Ge", "Pd", "Ge", "Ge", "Pd", "Pd", "Ge", "Ge", "Pd", "Ge", "Ge", "Pd", "Ge", "Ge", "Ge", "Ge", "Ge", "Ge", "Ge", "Ge", "Ge", "Ge", "Ge", "Ge", "Ge", "Ge", "Ge", "Ge", "Ge", "Ge", "Ge", "Ge", "Ge", "Ge", "Ge", "Ge", "Ge", "Ge", "Ge", "Ge", "Ge", "Ge", "Ge", "Ge", "Ge", "Ge", "Ge", "Ge", "Ge", "Ge", "Ge", "Ge", "Ge", "Ge", "Ge", "Ge", "Ge", "Ge", "Ge", "Ge", "Ge", "Ge", "Ge", "Ge", "Ge", "Ge", "Ge", "Ge", "Ge", "Ge", "Ge", "Ge", "Ge", "Ge", "Ge", "Ge", "Ge", "Ge", "Ge", "Ge", "Ge", "Ge", "Ge", "Ge", "Ge", "Ge", "Ge", "Ge", "Ge", "Ge", "Ge", "Ge", "Ge", "Ge", "Ge", "Ge", "Ge", "Ge", "Ge", "Ge", "Ge", "Ge", "Ge", "Ge", "Ge", "Ge", "Ge", "Ge", "Pd", "Pd", "Ge", "Ge", "Ge", "Ge", "Ge", "Ge", "Ge", "Pd", "Pd", "Pd", "Ge", "Pd", "Pd", "Pd", "Pd", "Pd", "Pd", "Pd", "Pd", "Pd", "Pd", "B", "B", "B", "Pd", "Pd", "Pd", "B", "B", "B", "Pd", "Pd", "Pd", "Pd", "Pd", "Pd", "Pd", "Pd", "Pd", "B", "B", "B", "Pd", "Pd", "Pd", "Pd", "Pd", "Pd", "B", "B", "B", "Pd", "Pd", "Pd", "Pd", "Pd", "Pd", "Pd", "Pd", "Pd", "B", "B", "B", "Pd", "Pd", "Pd", "Pd", "Pd", "Pd", "B", "B", "B", "Pd", "Pd", "Pd", "Pd", "Pd", "Pd", "Pd", "Pd", "Pd", "B", "B", "B", "Pd", "Pd", "Pd", "Pd", "Pd", "Pd", "B", "B", "B", "Pd", "Pd", "Pd", "Pd", "Pd", "Pd", "Pd", "Pd", "Pd", "B", "B", "B", "Pd", "Pd", "Pd"], "cartesian_positions_angstrom": [[2.827, -13.583, -15.017], [-4.592, -9.768, -14.914], [-7.263, -0.481, -14.934], [-5.872, -5.33, -14.903], [1.484, -8.899, -14.932], [0.389, -4.377, -14.678], [-2.359, -8.075, -14.66], [-0.85, -12.926, -14.583], [-3.594, -3.661, -14.576], [-1.414, -5.549, -14.553], [-2.809, -0.976, -14.489], [-0.889, -2.799, -14.392], [-0.182, -10.184, -14.305], [-2.438, -10.088, -14.067], [-3.678, -5.75, -14.073], [-5.026, -1.129, -13.992], [1.906, -12.043, -14.026], [-6.24, -2.84, -13.679], [0.425, -7.611, -13.707], [-3.318, -11.927, -13.644], [-4.829, -7.373, -13.47], [-1.308, -8.801, -12.966], [-1.944, -2.122, -12.741], [-0.57, -11.866, -12.423], [0.283, -4.993, -12.395], [-5.996, -0.276, -12.29], [-3.292, -9.406, -12.207], [-3.963, -2.204, -12.216], [-4.02, -5.04, -12.089], [-1.898, -6.915, -12.037], [-1.862, -0.138, -12.031], [3.203, -11.364, -11.806], [-0.089, -2.238, -11.704], [-1.879, -4.03, -11.307], [-5.945, -3.653, -11.254], [2.059, -9.101, -11.234], [-0.674, -9.596, -11.156], [0.428, -7.198, -11.101], [-4.217, -7.345, -11.028], [-2.473, -11.76, -10.865], [-4.012, -0.138, -10.801], [-7.858, 0.041, -10.717], [1.135, -11.76, -10.648], [-2.02, -10.377, -8.832], [1.93, -10.234, -8.815], [-1.979, -3.505, -8.762], [-6.016, -3.468, -8.709], [0.013, -6.927, -8.623], [-4.024, -6.948, -8.576], [-0.008, -13.926, -8.38], [-8.038, 0.014, -8.332], [1.99, -12.6, -7.806], [-2.002, -5.77, -7.826], [-4.014, -9.291, -7.83], [-0.057, -9.242, -7.795], [-3.987, -2.391, -7.81], [-6.025, -5.762, -7.797], [-0.007, -2.361, -7.796], [-1.998, -12.648, -7.756], [0.0, -2.317, -5.325], [2.007, -12.744, -5.325], [0.0, -9.268, -5.325], [-4.013, -2.317, -5.325], [-2.007, -12.744, -5.325], [-4.013, -9.268, -5.325], [-6.02, -5.793, -5.325], [-2.007, -5.793, -5.325], [-6.02, -1.158, -4.506], [-4.013, -11.585, -4.506], [2.007, -8.11, -4.506], [-2.007, -1.158, -4.506], [0.0, -11.585, -4.506], [-2.007, -8.11, -4.506], [-4.013, -4.634, -4.506], [0.0, -4.634, -4.506], [-6.02, -1.158, -2.048], [-4.013, -11.585, -2.048], [2.007, -8.11, -2.048], [-2.007, -1.158, -2.048], [0.0, -11.585, -2.048], [-2.007, -8.11, -2.048], [-4.013, -4.634, -2.048], [0.0, -4.634, -2.048], [-4.013, 0.0, -1.229], [-2.007, -10.427, -1.229], [-4.013, -6.951, -1.229], [0.0, 0.0, -1.229], [2.007, -10.427, -1.229], [0.0, -6.951, -1.229], [-2.007, -3.476, -1.229], [-6.02, -3.476, -1.229], [-4.013, 0.0, 1.229], [-2.007, -10.427, 1.229], [-4.013, -6.951, 1.229], [0.0, 0.0, 1.229], [2.007, -10.427, 1.229], [0.0, -6.951, 1.229], [-2.007, -3.476, 1.229], [-6.02, -3.476, 1.229], [2.007, -12.744, 2.048], [0.0, -9.268, 2.048], [-2.007, -5.793, 2.048], [-2.007, -12.744, 2.048], [-4.013, -9.268, 2.048], [-6.02, -5.793, 2.048], [0.0, -2.317, 2.048], [-4.013, -2.317, 2.048], [2.007, -12.744, 4.506], [0.0, -9.268, 4.506], [-2.007, -5.793, 4.506], [-2.007, -12.744, 4.506], [-4.013, -9.268, 4.506], [-6.02, -5.793, 4.506], [0.0, -2.317, 4.506], [-4.013, -2.317, 4.506], [-4.013, -11.585, 5.325], [2.007, -8.11, 5.325], [0.0, -4.634, 5.325], [0.0, -11.585, 5.325], [-2.007, -8.11, 5.325], [-4.013, -4.634, 5.325], [-6.02, -1.158, 5.325], [-2.007, -1.158, 5.325], [-1.982, -8.123, 7.759], [0.004, -11.642, 7.75], [-4.062, -11.585, 7.772], [-0.005, -4.568, 7.78], [-5.936, -1.111, 7.815], [-3.982, -4.643, 7.811], [2.009, -8.134, 7.854], [-2.008, -1.153, 7.884], [-2.005, -10.468, 8.499], [-5.997, -3.442, 8.553], [-7.977, 0.012, 8.587], [-3.986, -6.955, 8.63], [0.025, -6.883, 8.604], [1.941, -10.469, 8.636], [-2.03, -3.477, 8.759], [0.044, -13.86, 8.822], [-1.653, -7.548, 10.323], [-0.502, -4.907, 10.435], [-2.047, -10.349, 10.94], [-6.425, -3.493, 10.99], [-3.658, -13.633, 11.016], [1.546, -10.94, 11.05], [-4.034, -6.99, 11.15], [0.406, -13.205, 11.343], [-2.286, -3.539, 11.462], [-6.136, -5.96, 11.655], [-0.296, -2.091, 11.81], [-5.737, -1.225, 11.835], [0.084, -7.607, 11.965], [-4.188, -11.184, 11.976], [2.336, -8.769, 12.132], [-1.794, -12.434, 12.426], [-4.501, -3.83, 12.573], [-3.139, -1.434, 12.5], [-2.256, -5.907, 12.62], [-0.244, -10.1, 12.582], [-2.874, -8.636, 12.587], [2.831, -13.617, 12.976], [0.176, -4.505, 13.174], [-7.12, -0.505, 13.217], [-4.33, -9.778, 13.474], [-5.703, -5.225, 13.542], [0.47, -12.61, 13.991], [-2.146, -3.367, 14.118], [-0.77, -7.857, 14.225], [-4.017, -2.413, 14.316], [-1.173, -11.456, 14.31], [-2.684, -7.055, 14.432], [2.552, -10.937, 14.67], [0.005, -1.711, 14.694], [-5.339, -0.824, 14.667], [1.337, -6.354, 14.912], [-4.003, -5.494, 14.893], [-4.681, -8.271, 14.881], [-2.681, -10.156, 14.883], [-3.37, -12.904, 14.819], [-5.995, -3.614, 14.945], [-0.161, -3.748, 15.187], [1.292, -8.358, 15.453], [2.509, -12.994, 15.083], [-2.607, -0.86, 15.362], [-1.274, -5.492, 15.537], [0.083, -10.068, 15.495], [-3.847, -3.039, 16.395], [-2.556, -7.692, 16.472], [-1.227, -12.304, 16.324], [-6.41, -0.124, 16.54], [-5.036, -4.77, 16.709], [-3.669, -9.424, 16.767], [-1.193, -3.029, 16.988], [0.104, -7.684, 17.115], [1.437, -12.315, 16.902], [-0.575, -0.199, 17.077], [0.776, -4.813, 17.204], [2.152, -9.474, 17.158], [-6.538, -2.125, 17.194], [-5.198, -6.798, 17.282], [-3.879, -11.446, 17.193], [-2.382, -1.399, 17.477], [-1.019, -6.016, 17.653], [0.35, -10.666, 17.594], [-4.309, -0.625, 17.642], [-2.969, -5.28, 17.781], [-1.632, -9.947, 17.773], [-5.186, -4.102, 18.743], [-3.853, -8.77, 18.805], [-2.524, -13.395, 18.665], [0.844, -3.405, 18.906], [2.194, -8.025, 18.972], [3.543, -12.679, 18.877], [-2.964, -2.589, 19.244], [-1.637, -7.237, 19.354], [-0.279, -11.896, 19.246], [-0.982, -4.582, 19.463], [0.407, -9.235, 19.416], [-2.281, 0.046, 19.315], [-0.27, -1.749, 19.496], [1.055, -6.374, 19.556], [2.405, -11.046, 19.522], [-3.151, -4.594, 19.846], [-1.754, -9.279, 19.838], [-4.425, -0.018, 19.725], [-5.601, -1.726, 19.988], [-4.284, -6.349, 20.073], [-2.924, -11.029, 20.066], [1.123, -3.934, 21.005], [2.467, -8.593, 21.044], [3.753, -13.207, 20.976], [-1.361, -1.066, 21.264], [-0.084, -5.639, 21.311], [1.361, -10.389, 21.331], [-4.166, -3.887, 21.645], [-2.805, -8.583, 21.616], [-1.54, -13.235, 21.477], [-3.491, -1.116, 21.58], [-2.25, -5.772, 21.754], [-0.802, -10.41, 21.616], [-1.469, -3.102, 21.863], [-0.127, -7.687, 21.846], [1.201, -12.44, 21.861], [-5.341, -2.215, 22.044], [-4.077, -7.013, 22.09], [-2.678, -11.612, 22.109], [-7.316, -1.466, 22.243], [-5.974, -6.129, 22.34], [-4.663, -10.849, 22.351]]}}], "notes_on_the_results": {"notes": ["at hole barriers under 0.02 eV the Fermi level is inside r²SCAN's own valence band, whose holes may hold the barrier up", "in 3 of its 4 cells the two crystals have mixed, so the interface isn't abrupt: the barrier there is that of the mixed layer found, and not of the contact's own crystal and face, and the interface energy includes the heat of that reaction, as far as this thin cell and short search let it go", "the search could add or remove atoms at the chemical potentials given, as if from a reservoir, and the interface energy includes what that gained; had the two crystals been their only source, with pure elements left over, the same cells would give 0.42 J/m², or less if those elements reacted in turn"]}, "run_times": ["structure search with the learned potential PET-MAD, 8 runs (183 to 253 atoms): 834 to 1,632 s each on 16 vCPUs (AMD EPYC).", "r²SCAN relaxation in our DFT code, 3 runs (189 to 198 atoms): 299 to 366 s each on 16 vCPUs (AMD EPYC).", "r²SCAN single point in our DFT code (198 atoms): 226 s on 60 vCPUs (AMD EPYC).", "r²SCAN single point in our DFT code, 3 runs (189 to 249 atoms): 142 to 239 s each on 60 vCPUs (AMD EPYC).", "r²SCAN relaxation in our DFT code (249 atoms): 505 s on 60 vCPUs (AMD EPYC)."]}